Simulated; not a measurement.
{"step": "CH2CHCHCH2* → CH2CHCCH2* + H*", "face": "Ir(111)", "about": "Part of a network of reactions for the thermal atomic layer deposition of Ir on itself. The slab was cut from the crystal at rev-vdW-DF2's lattice (a = 3.859 Å), and is 11.1 Å thick, with its lowest 67% of atoms held. In rev-vdW-DF2's tests of this slab with Cl, CO and an adatom, a finer k-mesh than the energies' moved an energy of adsorption by up to 0.02 eV (1.0%), a wider cell (where the site was the same) by 0.05 eV (2.3%), and more held layers by 0.06 eV (2.9%), where the percentages are of those energies' mean size.", "method": "Plane-wave PAW DFT in our DFT code. rev-vdW-DF2 made the structures and vibrations, from starts that learned potentials proposed, and r²SCAN+rVV10, optB88-vdW and RPBE are single points on those structures. optB88-vdW is close kin to rev-vdW-DF2, so their agreement shows little, and RPBE has no dispersion, so it binds large fragments too weakly. A star marks what is adsorbed. Each fragment is alone in its cell on a clean face, where a film that grows is crowded and rough. Energies are electronic, with no zero-point energy unless they say so. The slab is Ir96, with its lowest 64 atoms held, in a cell of 1.03 nm² by 27.5 Å, with a dipole correction. Its k-mesh is 2×2 shifted for structures and 3×3 shifted for energies, which are extrapolated from a Gaussian smearing of 0.2 eV. Each energy had a search for lower electronic states. rev-vdW-DF2's also tested for a magnet, and the other methods have spin only where it found one. Wavenumbers are with the slab held still, so by the reduced mass the stretch of a bond to one of its atoms is too low, by up to about half where that atom is much the lighter. Reactants and products are each at their lowest found, and apart, from runs that aren't among those timed here. Free molecules and solids were relaxed in rev-vdW-DF2 too, in cells and meshes of their own, and each method has one cutoff for them and the slab. Atoms count as bonded within 1.22 times the sum of their covalent radii plus 0.1 Å, and hollows of different stacking aren't told apart.", "search": "The learned potential PET-MAD began 18 scans and 40 guesses with the bonds half made, and refined the lowest, which it also tried at 24 other places. Another learned potential climbed from 32 copies of the lowest tops. DFT tried 1 of the lowest paths, and a lower one may exist. Moves between sites and conformers are taken to be faster than the step. One calculator jumped between all these structures, which is the likely cause of any warning on its trajectory's energy.", "known_errors": ["Against 15 barriers of small molecules on Ru, Rh, Ir and NiAl, derived from measurements (three are those of functionals that match molecular beams, one of them RPBE), the mean absolute error was 0.41 eV (46% of the mean size) in rev-vdW-DF2, 0.50 (55%) in r²SCAN+rVV10, 0.35 (39%) in optB88-vdW and 0.16 (18%) in RPBE. On average rev-vdW-DF2 put the 7 from the gas 0.56 eV (77%) too low, the 5 splittings on the surface 0.29 eV (31%) too low and the 3 recombinations 0.28 eV (22%) too high. In rev-vdW-DF2, 29 differences between them of over 0.2 eV (0.87 on average) were 58% off, and 86% had the right sign. So rev-vdW-DF2 missed our pass mark (0.2 eV and 25%, with differences under 50% off and 85% right in sign). RPBE met it. Trends between faces are barely tested. No measured case had a halogen, a precursor or a large ligand, or was on Mo or a silicide.", "A random 162 steps were searched again on PET-MAD alone, about three times as hard and from another seed. In rev-vdW-DF2 its top was over 0.1 eV lower (about 14% of a typical barrier) in 24, and that much higher in 11. Only 10 of the lower ones were converged saddles that lead to the products, and those were at most 0.5 eV lower.", "As a test of the program alone, VASP made r²SCAN+rVV10 single points on the same structures for 1099 steps of smaller fragments without spin. Its barriers differed from our DFT code's by a mean 0.004 eV (0.6% of their mean size), and by at most 0.03."], "outcome": "The top is a saddle that was converged on DFT's forces, with a negative curvature along its mode. DFT relaxations from its two sides gave the structures before and after it. Those could stop at 0.05 eV/Å, so either may be a shelf and no true minimum.", "top_above_the_reactants_eV": {"rev-vdW-DF2": 0.27, "r²SCAN+rVV10": 0.21, "optB88-vdW": 0.39, "RPBE": 0.34, "range": "0.18 eV, 60% of their mean size (0.18 eV without RPBE)"}, "top_above_the_free_molecule_eV": {"rev-vdW-DF2": -2.16, "r²SCAN+rVV10": -2.62, "optB88-vdW": -1.92, "RPBE": -0.68, "range": "1.94 eV, 105% of their mean size (0.70 eV without RPBE)", "signs": "agree"}, "reaction_energy_eV": {"rev-vdW-DF2": -0.33, "r²SCAN+rVV10": -0.42, "optB88-vdW": -0.25, "RPBE": -0.27, "range": "0.17 eV, 54% of their mean size (0.17 eV without RPBE)", "signs": "agree"}, "rates": {"about": "By transition-state theory, at kT/h over the highest in free energy of the top and the two sides, with no tunnelling, diffusion or count of equivalent paths. Where two fragments meet, a constant is per site, and is to be multiplied by both coverages. The adsorbate's atoms vibrate harmonically on a rigid slab, with imaginary modes and those under 50 cm⁻¹ raised to that, which understates the entropy of what is loosely bound.", "°C": [200, 300, 400], "forward": {"rev-vdW-DF2_zero_point_change_to_the_top_eV": -0.15, "rev-vdW-DF2_prefactor_over_the_top_at_300_°C_per_s": "5.2e+12", "log10_rate_constant_per_s": {"rev-vdW-DF2": [11.4, 11.7, 11.9], "r²SCAN+rVV10": [12.0, 12.2, 12.3], "optB88-vdW": [10.2, 10.7, 11.0], "RPBE": [10.6, 11.1, 11.4], "range": [1.8, 1.5, 1.3], "range_without_RPBE": [1.8, 1.5, 1.3]}}, "backward": {"rev-vdW-DF2_zero_point_change_to_the_top_eV": -0.01, "rev-vdW-DF2_prefactor_over_the_top_at_300_°C_per_s": "5.0e+12", "log10_rate_constant_per_s": {"rev-vdW-DF2": [6.4, 7.5, 8.3], "r²SCAN+rVV10": [6.0, 7.2, 8.0], "optB88-vdW": [6.0, 7.2, 8.0], "RPBE": [6.2, 7.4, 8.2], "range": [0.4, 0.3, 0.3], "range_without_RPBE": [0.4, 0.3, 0.3]}}, "from_the_gas": {"about": "Of an ideal gas that is trapped at every collision, and then either leaves or takes this step, on 15 sites a nm².", "collisions_per_site_and_s_at_10_Pa": [11000.0, 10000.0, 9200.0], "log10_chance_per_collision": {"rev-vdW-DF2": [0.0, 0.0, 0.0], "r²SCAN+rVV10": [0.0, 0.0, 0.0], "optB88-vdW": [0.0, 0.0, 0.0], "RPBE": [0.0, -0.1, -0.4], "range": [0.0, 0.1, 0.4], "range_without_RPBE": [0.0, 0.0, 0.0]}}}, "in_rev-vdW-DF2": {"apart": {"CH2CHCHCH2*": "C to 1 Ir (×4)", "CH2CHCCH2*": "C to 1 Ir (×3); C to 2 Ir", "H*": "H to 1 Ir"}, "along_the_path": {"before": {"eV_against_the_top_on_the_structures_mesh": -0.1, "parting_C6–H7_Å": 1.14, "bonded": "C to 1 Ir (×3); C to 2 Ir"}, "top": {"eV_against_the_top_on_the_structures_mesh": 0.0, "parting_C6–H7_Å": 1.44, "bonded": "C to 1 Ir (×3); C to 2 Ir; H to 1 Ir"}, "after": {"eV_against_the_top_on_the_structures_mesh": -0.41, "parting_C6–H7_Å": 2.69, "bonded": "C to 1 Ir (×3); C to 2 Ir; H to 2 Ir"}}, "at_the_top": {"bonds_to_the_slab_Å": {"C1–Ir(s)": [2.12], "C4–Ir(s)": [2.23], "C6–Ir(s)": [2.13, 2.24], "H7–Ir(s)": [1.68], "C8–Ir(s)": [2.12]}, "own_bonds_Å": {"C1–C4": 1.49, "C4–C6": 1.43, "C6–C8": 1.47}, "bader_charge_e": -0.21, "bader_charges_e": {"C1": -0.1, "C4": -0.06, "C6": -0.2, "C8": -0.08}, "work_function_eV": {"clean": 5.75, "with_it": 4.86}, "d_band_centre_of_the_bonded_atoms_when_clean_eV": -2.13, "largest_move_of_a_slab_atom_Å": 0.15, "wavenumbers_cm-1": "644i 162 172 229 325 402 472 494 540 599 679 710 729 823 914 1001 1026 1032 1056 1118 1196 1365 1399 1403 1874 2942 2970 3013 3029 3037", "structure_Å": "C1 0.00 0.00 2.14; H2 0.99 -0.13 2.62; H3 -0.72 -0.70 2.58; C4 -0.48 1.41 2.18; H5 -1.29 1.68 2.88; C6 0.40 2.45 1.75; H7 1.77 1.99 1.81; C8 0.34 3.88 2.10; H9 1.25 4.27 2.58; H10 -0.56 4.17 2.65; Ir(s) 0.29 -0.37 0.07; Ir(s) -1.08 2.02 0.13; Ir(s) 1.73 2.03 0.13; Ir(s) 0.30 4.47 0.06"}}, "notes": ["No barrier was sought between the gas and its adsorbed state."], "run_times": ["a search for a fragment's poses with the learned potential PET-MAD (106 atoms): 721 s on 16 vCPUs (Intel Xeon).", "a search for a step's saddles with the learned potential PET-MAD (106 atoms): 1,419 s on 16 vCPUs (Intel Xeon).", "rev-vdW-DF2 search for a saddle and its ends in our DFT code, with the learned potential PET-MAD choosing the steps (106 atoms): 660 s on 16 vCPUs (AMD EPYC).", "rev-vdW-DF2 relaxation of a slab in our DFT code (96 atoms): 58 s on 16 vCPUs (AMD EPYC).", "rev-vdW-DF2 single point on a slab in our DFT code, with a search for lower electronic states, 3 runs (96 to 106 atoms): 30 to 1,310 s each on 16 vCPUs (AMD EPYC, Intel Xeon).", "r²SCAN+rVV10 single point on a slab in our DFT code, with a search for lower electronic states, 2 runs (96 to 106 atoms): 206 to 244 s each on 16 vCPUs (AMD EPYC).", "optB88-vdW single point on a slab in our DFT code, with a search for lower electronic states, 2 runs (96 to 106 atoms): 52 to 76 s each on 16 vCPUs (AMD EPYC).", "RPBE single point on a slab in our DFT code, with a search for lower electronic states, 2 runs (96 to 106 atoms): 39 to 74 s each on 16 vCPUs (AMD EPYC).", "searches for saddles and their ends with a learned potential, and not DFT (106 atoms): 6 s on one shared H100.", "rev-vdW-DF2 force constants of an adsorbate by finite differences in our DFT code, 2 runs (106 atoms): 576 to 1,596 s each on 16 vCPUs (AMD EPYC, Intel Xeon)."]}